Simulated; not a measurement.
{"material": "amorphous Ni₇₄B₂₀Si₆", "nominal_atomic_percent": {"B": 20.0, "Ni": 74.0, "Si": 6.0}, "how_its_cells_were_made": "The learned potential PET-MAD-S 1.6 cooled 6 melts of about 100 atoms (starting temperature 2200 to 2500 K) at 61 to 69 K/ps, with its pressure corrected to DFT's, to 45% of their starting temperature, and then to 300 K in a few ps. VASP, in r²SCAN at one k-point, with collinear spin from a ferromagnetic start, then relaxed each glass's atoms and volume at 0 K. So fast a quench leaves more disorder than a real glass has, and the composition may really crystallise or unmix.", "cell": "Number 5 of 6. One cell's values scatter about the glass's.", "atoms_in_the_cell": {"B": 20, "Ni": 74, "Si": 6}, "structure": {"method": "A learned potential's quench, relaxed in r²SCAN by VASP.", "cubic_cell_side_angstrom": 9.883, "positions_angstrom": {"B": [[4.69, 5.26, 6.75], [6.8, 6.6, 4.82], [0.44, 9.47, 8.8], [7.82, 7.81, 0.86], [6.31, 3.52, 9.32], [4.23, 0.83, 9.33], [3.8, 2.93, 1.53], [8.25, 1.27, 1.01], [7.04, 3.1, 6.23], [3.56, 2.62, 7.54], [9.13, 6.47, 8.27], [5.21, 8.88, 2.59], [5.23, 5.72, 1.28], [2.17, 7.37, 6.26], [2.91, 1.09, 2.99], [1.33, 1.09, 6.09], [0.97, 8.56, 1.99], [6.17, 3.56, 3.49], [9.79, 5.24, 5.68], [5.12, 7.51, 8.64]], "Ni": [[5.61, 2.27, 4.93], [0.53, 4.18, 4.17], [9.49, 2.52, 2.36], [4.19, 5.99, 4.91], [7.26, 5.67, 0.82], [9.75, 1.1, 7.56], [9.6, 9.65, 5.59], [1.86, 9.03, 0.21], [6.0, 9.26, 8.82], [4.26, 2.86, 9.47], [3.11, 4.51, 8.07], [3.38, 1.0, 6.36], [1.6, 2.94, 6.83], [3.78, 3.7, 5.84], [1.63, 9.25, 7.07], [7.68, 4.68, 8.35], [4.87, 1.39, 2.25], [5.69, 9.66, 6.1], [4.2, 6.91, 2.52], [3.53, 7.1, 9.87], [0.29, 1.31, 0.21], [7.33, 7.21, 8.76], [7.75, 1.35, 5.57], [8.28, 9.83, 9.35], [7.56, 2.21, 8.0], [7.32, 7.78, 2.9], [9.04, 9.3, 1.64], [8.61, 6.02, 4.18], [2.26, 7.34, 4.2], [1.72, 3.33, 9.81], [2.84, 1.27, 0.93], [6.26, 5.52, 3.12], [0.31, 7.21, 5.78], [3.43, 4.85, 1.23], [0.52, 5.05, 7.62], [1.98, 5.39, 5.79], [8.14, 6.12, 6.53], [3.73, 9.06, 8.24], [5.33, 5.51, 9.1], [1.42, 7.21, 8.2], [2.93, 8.99, 2.51], [0.86, 4.76, 1.85], [0.16, 1.95, 4.75], [8.08, 3.2, 0.46], [2.29, 1.25, 8.5], [5.22, 1.36, 7.74], [5.55, 3.64, 7.48], [4.22, 3.69, 3.4], [6.73, 9.64, 1.43], [6.52, 0.1, 3.82], [9.18, 8.35, 7.54], [7.13, 2.01, 2.53], [3.63, 6.72, 7.46], [5.82, 7.52, 0.78], [9.84, 8.28, 3.68], [6.2, 4.74, 5.44], [9.47, 5.19, 9.83], [1.03, 0.63, 2.56], [4.21, 0.26, 4.22], [7.97, 3.47, 4.26], [9.27, 6.73, 1.97], [1.88, 9.71, 4.64], [2.51, 2.21, 4.57], [5.69, 3.76, 1.4], [3.69, 8.47, 5.85], [9.0, 3.52, 6.4], [2.04, 2.92, 2.44], [9.65, 7.71, 9.81], [5.38, 7.93, 4.32], [1.85, 6.89, 1.75], [5.84, 7.02, 6.68], [7.67, 8.31, 5.35], [4.36, 9.29, 0.75], [6.25, 1.58, 0.11]], "Si": [[2.5, 5.2, 3.45], [1.81, 5.61, 9.69], [8.51, 4.58, 2.34], [7.56, 9.81, 7.24], [9.66, 3.12, 8.61], [8.72, 0.52, 3.6]]}}, "density": {"method": "The volume that VASP's r²SCAN gave after the learned potential's quench.", "known_error": "Against 31 measured amorphous metals it was 3% high on average, and its root-mean-square error in a change was 9%.", "g_per_cm3": 8.13}}